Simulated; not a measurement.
{"formula": "InCrVF6", "space_group": "P312", "property": "relaxed structure and formation energy", "method": {"name": "r²SCAN+U (U = 1 eV on Cr and 1 eV on V)", "program": "dft", "known_error": "On oxides and halides with a U in our tests, it missed measured formation enthalpies by 0.03 eV per atom and volumes by 1% on average. Its competing phases and elements may have used any of our builds. Put on one zero, their energies agreed within 0.13 meV per atom in nine of ten, but about one magnetic run in fifty ended in another state."}, "notes": ["A learned potential took the relaxation's first steps, and DFT finished it. No distortion of lower symmetry was looked for, except any that an order of spins or orbitals brings, so the crystal may be unstable against one.", "The hull is built from a list of measured and predicted phases of these elements, in the same method. Most of those were relaxed by a learned potential and then loosely by DFT, which in a few left the potential's cell as it was.", "The energies of the metals with a U, and of O₂, F₂ and Cl₂, each have a shift that is fitted to measured formation enthalpies.", "In our tests on fluorides of Cr and Co, the method favoured the metal's higher valence by about 0.2 eV per metal atom, which bears on the energy above the hull.", "The formation energy is relative to tetragonal In, Cr's fitted energy, V's fitted energy and F₂'s fitted energy.", "Our list of phases has no other structure of this formula, so none was compared.", "In our tests on five chlorides and bromides, the gap in r²SCAN with a U was up to 1.5 eV too narrow. We have tested no fluoride, whose gap may be several eV too narrow.", "r²SCAN+U can choose the wrong magnetic order, or give one to a crystal that really has none."], "caution": "Some of these results are doubtful; see the notes after them.", "structure": {"cell": {"a": 5.359, "c": 5.927}, "sites": [["In", "1a", 0, 0, 0], ["Cr", "1d", "1/3", "2/3", 0.5], ["V", "1f", "2/3", "1/3", 0.5], ["F", "6l", 0.0229, 0.3783, 0.3214]], "relaxed_in": "r²SCAN+U (U = 1 eV on Cr and 1 eV on V)", "before_relaxation": {"source": "a calculated one from the Alexandria database", "space_group": "P312", "cell": {"a": 5.485, "c": 5.938}, "sites": [["In", "1a", 0, 0, 0], ["Cr", "1d", "1/3", "2/3", 0.5], ["V", "1f", "2/3", "1/3", 0.5], ["F", "6l", 0.0224, 0.3806, 0.3183]]}}, "values": {"formation_energy_eV_per_atom": -2.731, "energy_above_hull_meV_per_atom": 43, "band_gap_eV": 1.27, "gap_is_direct": false, "least_direct_gap_eV": 1.34, "density_g_per_cm3": 3.74, "volume_Å3_per_atom": 16.38, "magnetic_order": "ferromagnetic", "kind_of_order_is_decided_in_this_method": false, "net_moment_μB_per_formula_unit": 6.0, "dimensions_of_bonding": 3, "is_polar": false, "nearest_neighbours_Å": {"Cr–F": 1.93, "V–F": 2.09, "In–F": 2.74}, "neighbours": {"In": "6 F at 2.74 Å [InF₆ octahedron, angles 77 to 106°]", "Cr": "6 F at 1.93 Å [CrF₆ octahedron, angles 83 to 93°]", "V": "6 F at 2.09 Å [VF₆ octahedron, angles 75 to 97°]", "F": "1 Cr at 1.93 Å, 1 V at 2.09 Å (Cr–F–V 101°) and 1 In at 2.74 Å"}, "shortest_distances_of_other_pairs_Å": {"Cr–V": 3.09}, "lowest_mixture_of_other_formulas": [{"formula": "CrVF6", "space_group": "R-3", "share_of_atoms": 0.889, "formation_energy_eV_per_atom": -3.121, "structure_is_from": "Alexandria"}, {"formula": "In", "share_of_atoms": 0.111}], "energy_above_that_mixture_meV_per_atom": 43}, "notes_on_the_results": {"notes": ["Through its 6 F, In shares corners with 6 Cr and 6 V. Through its 6 F, Cr shares edges with 3 V, and corners with 6 In. Through its 6 F, V shares edges with 3 Cr, and corners with 6 In.", "The magnetic order is undecided, since the lowest states are too close to rank with confidence.", "The gap depends on the order: in r²SCAN+U and on the same k-points, another state, with opposed spins and no net moment, has a gap that is 0.16 eV wider.", "Occupations of the d shells' natural orbitals, out of 1 for each spin, with U = 1 eV on Cr and 1 eV on V: Cr, majority 0.98 × 3, 0.25 × 2 and minority 0.19 × 2, 0.08 × 3; V, majority 0.99 × 3, 0.11 × 2 and minority 0.10 × 2, 0.03 × 3.", "The band gap is indirect, from a point near k = (0.66, −0.32, 0.1) to a point near k = (0.33, 0.33, 0.38). Both edges of the gap belong to the majority spin. The least direct gap within one spin lies at a point near k = (0.33, 0.33, 0.33). Here k is in the reciprocal axes of the conventional cell."]}, "run_times": {"relaxation_and_ground_state": ["The learned potential PET-OMat, first guess at the structure, which DFT may not use (9 atoms): 8 s on 4 vCPUs (AMD EPYC).", "r²SCAN+U single point, 12 runs: from 7 s (9 atoms, 81 k-points, light settings) to 33 s (18 atoms, 48 k-points, spin-polarised, light settings) on 4 vCPUs, summing to 3.6 min.", "r²SCAN+U single point (36 atoms, 24 k-points, spin-polarised, light settings): 19 s on 16 vCPUs (AMD EPYC).", "r²SCAN+U relaxation (9 atoms, 81 k-points, spin-polarised, 7 steps): 34 s on 4 vCPUs (Intel Xeon).", "r²SCAN+U relaxation, 4 runs (spin-polarised): from 11 s (9 atoms, 7×7×7 k-mesh, 2 steps) to 1.8 min (36 atoms, 96 k-points, 5 steps) on 16 vCPUs (AMD EPYC), summing to 2.5 min.", "r²SCAN+U single point with band energies, 2 runs (9 atoms, 384 k-points, spin-polarised): 19 s (bands at 69 k-points) and 19 s (bands at 36 k-points) on 16 vCPUs (AMD EPYC).", "Together these used 71 vCPU-minutes."]}}